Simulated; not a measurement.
{"formula": "La3SnSi", "space_group": "Cmmm", "property": "a calculation that gave no result", "of": {"calculation": "magnetocrystalline anisotropy", "settings": {"functional": "r2SCAN", "self-consistent": false}}, "method": {"name": "magnetocrystalline anisotropy, for the crystal as relaxed in r²SCAN", "program": "dft"}, "caution": "The crystal's structure or ground state is in some doubt; see the notes after the results.", "structure": {"cell": {"a": 11.371, "b": 12.159, "c": 4.517}, "sites": [["La", "4e", 0.25, 0.25, 0], ["La", "4h", 0.1861, 0, 0.5], ["La", "4j", 0, 0.3396, 0.5], ["Sn", "4i", 0, 0.1246, 0], ["Si", "4g", 0.3923, 0, 0]], "relaxed_in": "r²SCAN", "starting_structure": "a calculated one, made by putting other elements into a structure from the Materials Project or the Crystallography Open Database and relaxing it with the learned potential PET-OMat"}, "ground_state": {"method": "r²SCAN", "program": "dft", "energy_above_hull_meV_per_atom": 57, "magnetic_order": "antiferromagnetic"}, "notes_on_the_results": {"notes": ["The anisotropy is not settled, since the spins' response to spin–orbit coupling could not be solved.", "The remaining notes are on the crystal's structure and ground state.", "Only some starts reach its moments, and DFT often gives such a metal moments that the real one lacks, so this one's may not be real."]}, "run_times": {"this_calculation": ["r²SCAN single point with force-theorem magnetic anisotropy, stopped by an error, 2 runs (10 atoms, 128 k-points, spin-polarised): 1.9 to 3.0 min each on 16 vCPUs (AMD EPYC)."]}}